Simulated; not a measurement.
{"film": "amorphous In–Ga–Zn oxide (In:Ga:Zn = 1:4:1)", "defect": "none", "method": "Plane-wave PAW DFT in VASP 6.6.1, with the potentials In_d, Ga_d_GW, Zn, O and H, at 450 eV, in a periodic amorphous cell of about 72 metal atoms, made self-consistent at the one k-point (¼, ¼, ¼). Each run begins with a rough one in PBEsol, which in a charged cell gives a BRMIX warning, as it starts from neutral atoms. Every run is a single point at a structure that r²SCAN relaxed in our DFT code, in a cell that a learned potential had quenched. r²SCAN and LAK are meta-GGAs, and HSE06 is a screened hybrid. A shift is a core electron's binding energy, as XPS sees it, less its element's mean in the perfect cell. An initial-state shift has no hole, and is that of the depth of r²SCAN's 1s level, for the metals too. A shift with the hole comes from the cost in total energy of taking an electron from one atom's O 1s, In 3d, Ga 2p or Zn 2p shell and out of the cell, while the valence electrons relax, without spin, and the atoms and the other core electrons are held. That cost less the 1s level's depth is set against its mean over eight O, or two atoms of that metal, drawn at random from the perfect cell, and the difference is added to the initial-state shift. So a cell's drawn atoms of one element have the same mean shift in every method, and the methods' agreement on the metals is partly by construction. The crystals were relaxed in r²SCAN in VASP, and then run likewise. In, Ga and Zn count as bonded to O within 2.65, 2.35 and 2.5 Å, and to H within 2.45, 2.2 and 2.25, and H to O within 1.3.", "film's_making": "The film is modelled by 8 cubic, periodic and stoichiometric cells of 174 atoms, with no surface and no hydrogen of their own. A learned potential cooled each from a melt, at 10 K/ps from 1,900 to 700 K, at no pressure. r²SCAN relaxed the cells to zero pressure, though a cube keeps a shear stress of about 1 GPa, and aged them: it put a vacancy (neutral, and +2) or a proton at each O, or a hydride beside each metal atom, relaxed, undid that and relaxed again, and kept any form that was over 0.04 eV lower with no O–O or metal–metal bond. A wider search can still find lower ones. A sputtered or ALD film isn't made so, and its structure may differ.", "known_errors": "An initial-state shift can have the wrong sign beside a defect: in our first 450 or so defects, r²SCAN's hole added 0.4 to 1.0 eV at a hydroxyl, and took 0.3 to 1.0 eV from a metal with trapped electrons, 0.2 ± 0.1 from a hydride's metal and 0.1 ± 0.2 from an O beside a vacancy. Beside a charged defect that was alone, with no free carriers, the shifts would be roughly 0.2 eV higher for each positive charge and lower for each negative one, which can be 100% of them, and that isn't added. The few drawn atoms leave the zero of the shifts with a hole unsure by about 0.04 eV, or 8% of a shift of 0.5 eV. In five defects' cells, a cutoff of 600 eV or four k-points moved r²SCAN's shifts by at most 0.01 eV, or 2% of their mean size. Between gases, such shifts were within about 5% of those of PySCF with all electrons, though each metal had only two or three gases. No larger cell was tried, and no second code has repeated a film.", "lab_check": "Against hydroxyls' measured O 1s shifts in eight crystalline hydroxides and oxyhydroxides, r²SCAN's were 14% (0.16 eV) off on average, mostly too small, which passes our bar of 25%. LAK's and HSE06's were 12% off. In amorphous InGaZnO₄, ZnGa₂O₄ and ZnAl₂O₄, seven separations of O 1s from a metal's line, less the same in that metal's own oxide, were 92% (0.23 eV) off in r²SCAN, which misses that bar, though the sources themselves scatter by 0.1 to 0.3 eV. The shifts of metal–metal bonds in GaSe and InSe had the right sign and were 33% too small, but are too few for a test. No shift at a vacancy or a hydride was checked.", "series": "XPS shifts: perfect cells of amorphous In–Ga–Zn oxide (In:Ga:Zn = 1:4:1)", "cell": {"name": "cell 1", "atoms": "In12 Ga48 Zn12 O102", "side_Å": 12.91, "film's_density_g/cm³": 5.53}, "atoms": [{"line": "In 3d of atom 3", "neighbours": "O at 2.02, 2.06, 2.08, 2.20 and 2.56 Å; nearest metal Ga at 3.33 Å", "initial-state_shift_in_r²SCAN_eV": 0.12, "shift_with_the_hole_eV": {"r²SCAN": 0.12, "LAK": 0.11, "HSE06": 0.13}}, {"line": "In 3d of atom 6", "neighbours": "O at 2.03, 2.07, 2.12, 2.15 and 2.26 Å; nearest metal Ga at 2.97 Å", "initial-state_shift_in_r²SCAN_eV": 0.01, "shift_with_the_hole_eV": {"r²SCAN": 0.01, "LAK": 0.02, "HSE06": -0.01}}, {"line": "Ga 2p of atom 13", "neighbours": "O at 1.91, 1.94, 1.99, 2.00, 2.01 and 2.33 Å; nearest metal Ga at 2.82 Å", "initial-state_shift_in_r²SCAN_eV": -0.23, "shift_with_the_hole_eV": {"r²SCAN": -0.27, "LAK": -0.23, "HSE06": -0.27}}, {"line": "Ga 2p of atom 52", "neighbours": "O at 1.81, 1.83, 1.83 and 1.87 Å; nearest metal Ga at 2.89 Å", "initial-state_shift_in_r²SCAN_eV": -0.06, "shift_with_the_hole_eV": {"r²SCAN": -0.01, "LAK": -0.06, "HSE06": -0.01}}, {"line": "Zn 2p of atom 65", "neighbours": "O at 1.92, 1.96, 2.03 and 2.28 Å; nearest metal Ga at 2.90 Å", "initial-state_shift_in_r²SCAN_eV": 0.47, "shift_with_the_hole_eV": {"r²SCAN": 0.45, "LAK": 0.45, "HSE06": 0.44}}, {"line": "Zn 2p of atom 69", "neighbours": "O at 1.91, 1.97, 2.11, 2.31 and 2.41 Å; nearest metal Ga at 2.86 Å", "initial-state_shift_in_r²SCAN_eV": 0.63, "shift_with_the_hole_eV": {"r²SCAN": 0.65, "LAK": 0.65, "HSE06": 0.66}}, {"line": "O 1s of atom 82", "neighbours_(and_how_many_O_each_metal_has)": "Ga at 1.83 Å (4 O), Ga at 1.83 Å (4 O), Zn at 1.90 Å (4 O)", "initial-state_shift_in_r²SCAN_eV": 0.23, "shift_with_the_hole_eV": {"r²SCAN": 0.42, "LAK": 0.41, "HSE06": 0.4}}, {"line": "O 1s of atom 100", "neighbours_(and_how_many_O_each_metal_has)": "Ga at 1.89 Å (4 O), Ga at 1.93 Å (4 O), Ga at 1.93 Å (4 O)", "initial-state_shift_in_r²SCAN_eV": 0.94, "shift_with_the_hole_eV": {"r²SCAN": 0.98, "LAK": 1.0, "HSE06": 1.0}}, {"line": "O 1s of atom 126", "neighbours_(and_how_many_O_each_metal_has)": "Ga at 1.83 Å (5 O), Ga at 1.86 Å (4 O), Zn at 2.06 Å (5 O)", "initial-state_shift_in_r²SCAN_eV": -0.3, "shift_with_the_hole_eV": {"r²SCAN": -0.25, "LAK": -0.25, "HSE06": -0.28}}, {"line": "O 1s of atom 133", "neighbours_(and_how_many_O_each_metal_has)": "Ga at 1.81 Å (4 O), Ga at 1.85 Å (4 O), Zn at 1.99 Å (5 O)", "initial-state_shift_in_r²SCAN_eV": 0.39, "shift_with_the_hole_eV": {"r²SCAN": 0.51, "LAK": 0.51, "HSE06": 0.51}}, {"line": "O 1s of atom 134", "neighbours_(and_how_many_O_each_metal_has)": "Ga at 1.89 Å (4 O), Ga at 1.90 Å (5 O), In at 2.18 Å (6 O)", "initial-state_shift_in_r²SCAN_eV": 0.14, "shift_with_the_hole_eV": {"r²SCAN": 0.06, "LAK": 0.06, "HSE06": 0.05}}, {"line": "O 1s of atom 143", "neighbours_(and_how_many_O_each_metal_has)": "Ga at 1.86 Å (4 O), In at 2.06 Å (5 O), In at 2.15 Å (5 O)", "initial-state_shift_in_r²SCAN_eV": 0.12, "shift_with_the_hole_eV": {"r²SCAN": -0.03, "LAK": -0.03, "HSE06": -0.02}}, {"line": "O 1s of atom 160", "neighbours_(and_how_many_O_each_metal_has)": "Ga at 1.83 Å (4 O), Ga at 1.92 Å (5 O), Ga at 1.98 Å (5 O)", "initial-state_shift_in_r²SCAN_eV": -0.34, "shift_with_the_hole_eV": {"r²SCAN": -0.27, "LAK": -0.3, "HSE06": -0.3}}, {"line": "O 1s of atom 165", "neighbours_(and_how_many_O_each_metal_has)": "Ga at 1.94 Å (4 O), Ga at 1.95 Å (4 O), Ga at 2.06 Å (5 O), Zn at 2.31 Å (5 O)", "initial-state_shift_in_r²SCAN_eV": 1.32, "shift_with_the_hole_eV": {"r²SCAN": 1.09, "LAK": 1.09, "HSE06": 1.12}}], "initial-state_shifts_of_all_its_atoms_in_r²SCAN_eV": {"In": {"atoms": 12, "standard_deviation": 0.27, "least": -0.64, "most": 0.33, "mean_by_neighbours,_where_three_or_more_have_them": {"the 7 with 5 O": 0.13, "the 5 with 6 O": -0.19}}, "Ga": {"atoms": 48, "standard_deviation": 0.27, "least": -0.52, "most": 0.7, "mean_by_neighbours,_where_three_or_more_have_them": {"the 30 with 4 O": 0.05, "the 15 with 5 O": -0.04, "the 3 with 6 O": -0.31}}, "Zn": {"atoms": 12, "standard_deviation": 0.32, "least": -0.45, "most": 0.63, "mean_by_neighbours,_where_three_or_more_have_them": {"the 9 with 4 O": -0.04, "the 3 with 5 O": 0.12}}, "O": {"atoms": 102, "standard_deviation": 0.37, "least": -0.86, "most": 1.32, "mean_by_neighbours,_where_three_or_more_have_them": {"the 19 with Ga2Zn": -0.06, "the 19 with Ga3": 0.0, "the 5 with Ga3Zn": 0.57, "the 4 with In2Ga": -0.13, "the 3 with In2Ga2": -0.04, "the 28 with InGa2": -0.09, "the 4 with InGa2Zn": 0.3, "the 3 with InGa3": 0.3, "the 7 with InGaZn": -0.25, "the 3 with InGaZn2": 0.1}}}, "mean_binding_energy_of_O_1s_less_a_metal_line's,_less_the_same_in_its_crystalline_oxide_eV": {"In 3d, against In₂O₃": {"r²SCAN": 0.25, "LAK": 0.29, "HSE06": 0.22}, "Ga 2p, against β-Ga₂O₃": {"r²SCAN": -0.14, "LAK": -0.1, "HSE06": -0.12}, "Zn 2p, against ZnO": {"r²SCAN": -0.33, "LAK": -0.35, "HSE06": -0.31}}, "mean_seconds_for_one_hole_on_16_vCPUs,_with_the_last_two_starting_from_r²SCAN's_orbitals": {"the start in PBEsol": 309, "r²SCAN": 516, "LAK": 501, "HSE06": 3047}, "run_times": ["r²SCAN ground state, with core levels and field gradients, in VASP (174 atoms): 453 s on 16 vCPUs (AMD EPYC).", "single points with a core hole in r²SCAN, then LAK, then HSE06, in VASP, 14 runs (174 atoms): 3,567 to 5,843 s each on 16 vCPUs (AMD EPYC, Intel Xeon).", "LAK ground state, with core levels and field gradients, in VASP (174 atoms): 513 s on 16 vCPUs (AMD EPYC).", "HSE06 ground state, with core levels and field gradients, in VASP (174 atoms): 3,283 s on 16 vCPUs (Intel Xeon)."]}